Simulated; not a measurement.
{"step": "Ge–H + H′₂ → Ge–H′ + HH′", "site": "a dangling bond on Ge, backed by two Ge and one O", "place": "0.9 Å into the Ge from interface 1, Ge(001) under GeO₂", "stack": "GeO₂ on Ge(001)", "series": ["a molecule that takes the H off one passivated site (at H99, a dangling bond on Ge, backed by two Ge and one O) in a stack of GeO₂ on Ge(001), by the molecule", "the step X–H + H′₂ → X–H′ + HH′ (X is the site's own atom), at the dangling bonds in a stack of GeO₂ on Ge(001)"], "model": "The clean cell has 193 atoms and is 11.4 × 11.4 Å in the plane. It repeats 18 Å of Ge and 11 Å of amorphous GeO₂, with no vacuum. In the plane the Ge has r²SCAN's lattice constant (a = 5.677 Å). The film is one small, fully bonded network of about 3.6 g/cm³, which stands in for the glass. The channel's atoms with one, two and three bonds to O number 4, 4 and 0 at interface 1, and 1, 4 and 3 at interface 2. The cell is one of 48 networks that were annealed by switching bonds under a model of springs, with six H atoms on chosen sorts of site. The learned potential PET-MAD relaxed the lowest, and r²SCAN chose among eight for a low energy, a clean gap, a small field in the channel and a usual density. The cell was aged until 47 anneals and pushes with PET-MAD proposed nothing that r²SCAN put 0.01 eV lower. r²SCAN then relaxed its atoms and its period. A real interface has many local structures, and this is only one.", "method": "Plane-wave PAW DFT in our DFT code, with waves that fade out about a cutoff of 510 eV and end at 561, the one k-point (¼, ¼, ¼) and 0.01 eV of Gaussian smearing. A model of springs sketched routes for this step, with its possible partners and the sides from which they meet. PET-MAD and another learned potential followed those, and proposed 1 route. The meta-GGA r²SCAN took a single point at each one's top, and relaxed the ends of each, with all atoms free in a fixed lattice. It ran a climbing-image nudged elastic band of five inner images on 1 of them. The screened hybrid HSE06 then relaxed that route's ends and band again. The values in the double range-separated hybrid HISS are single points on HSE06's structures. The values in r²SCAN+rVV10 and the GGA RPBE are single points on r²SCAN's structures. The periodic images of each stage's fitted dipole are removed by this study's own model of layered dielectrics. Every functional's start, top and end were solved with a search for lower electronic states. This is one step at one site of one model, and another mechanism can be lower. The energies have no vibrations, tunnelling or temperature.", "known_errors": "Against 10 measured activation energies of H₂'s reaction with dangling bonds and of the H's loss, with zero-point terms, HSE06 was 0.35 eV off on average (16% of their size). That missed our marks, but beat predicting no change between like cases. The others' mean misses were: HISS 0.36 eV (17%), r²SCAN 0.39 eV (18%). At the Si and Ge of a channel, its barriers counted from H₂ in the gas were on average 0.33 eV too low (21%), and its energies to free an H atom 0.48 eV too high (18%). Some of the measured barriers count from H₂ dissolved in the oxide, which could move that first error by 0.1 eV (6%) either way. Those are all in Si, SiGe, SiC or SiO₂, and no other material's, passivant's or step's energy was checked. In 162 cases drawn at random, a wider search from another seed found a top over 0.1 eV lower in r²SCAN for 11, by up to 1.05 eV (65% of its barrier). In 124 cases, VASP's r²SCAN barrier on the same structures differed by 0.01 eV on average (0.9%).", "notes": ["In HSE06 and r²SCAN the program warned that an end may lie above its minimum, which would make the barrier from it too low.", "In HSE06 the path passes a well of at least 0.48 eV, so it is more than one step, and only one of its tops was climbed.", "In r²SCAN the path passes a well of at least 0.51 eV, so it is more than one step, and only one of its tops was climbed.", "In r²SCAN the path dips at least 0.05 eV under its end on that side of the top, so the barrier from that dip is higher."], "conventions": "The reaction energy is the end's less the start's. Each is this route's own local minimum, with the reactants or the products side by side, and their lowest form can lie well under it. Atoms keep their numbers in the clean stack, but for added ones and the site's own H, which follow those, and z runs across the layers. Each near atom is given in one periodic image, so a bond may cross the cell's edge. An IAO charge is an atom's charge in our DFT code's intrinsic atomic orbitals.", "bonds_in_HSE06": {"broken": ["Ge91–H194", "H195–H196"], "formed": ["Ge91–H195", "H194–H196"]}, "barrier_eV": {"HSE06": 2.55, "HISS": 2.85, "r²SCAN": 2.48, "r²SCAN+rVV10": 2.46, "RPBE": 2.29}, "reverse_barrier_eV": {"HSE06": 2.74, "HISS": 3.0, "r²SCAN": 2.67, "r²SCAN+rVV10": 2.65, "RPBE": 2.54}, "reaction_energy_eV": {"HSE06": -0.19, "HISS": -0.16, "r²SCAN": -0.19, "r²SCAN+rVV10": -0.19, "RPBE": -0.26}, "eV over the neutral passivated site alone and H₂ in the gas": {"start": {"HSE06": 0.44, "HISS": 0.36, "r²SCAN": 0.36, "r²SCAN+rVV10": 0.26, "RPBE": 0.77}, "top": {"HSE06": 2.99, "HISS": 3.21, "r²SCAN": 2.84, "r²SCAN+rVV10": 2.72, "RPBE": 3.06}, "end": {"HSE06": 0.25, "HISS": 0.2, "r²SCAN": 0.17, "r²SCAN+rVV10": 0.06, "RPBE": 0.51}}, "agreement_of_the_functionals": {"spread_of_the_barrier": "0.56 eV, or 22% of HSE06's barrier", "all_give_the_reaction_energy_one_sign": true}, "paths": {"HSE06": {"distance_along_it_angstrom": [0.0, 2.54, 5.57, 8.06, 12.41, 15.56, 19.06], "uncorrected_energy_eV": [0.0, 0.43, 2.55, -0.2, 0.28, 0.02, -0.19], "lengths_angstrom": {"Ge91–H194": [1.51, 1.51, 1.74, 2.89, 3.07, 3.78, 6.16], "Ge91–H195": [3.51, 3.06, 1.72, 1.51, 1.51, 1.51, 1.51], "H194–H196": [2.03, 1.94, 1.26, 0.75, 0.74, 0.74, 0.74], "H195–H196": [0.74, 0.74, 0.98, 3.34, 1.87, 2.76, 4.47]}}, "r²SCAN": {"distance_along_it_angstrom": [0.0, 2.42, 6.19, 8.53, 13.24, 16.43, 19.86], "uncorrected_energy_eV": [0.0, 0.18, 2.48, -0.25, 0.26, 0.03, -0.19], "lengths_angstrom": {"Ge91–H194": [1.51, 1.5, 1.74, 3.36, 3.03, 3.87, 6.15], "Ge91–H195": [3.55, 3.31, 1.72, 1.51, 1.5, 1.51, 1.51], "H194–H196": [2.1, 2.03, 1.26, 0.75, 0.74, 0.74, 0.74], "H195–H196": [0.74, 0.74, 0.98, 2.95, 1.96, 2.58, 4.48]}}}, "hydrogen's_vibrations_in_r²SCAN": {"moving_atoms_with_all_others_held": ["H194", "H195", "H196"], "harmonic_modes_per_cm": {"start": [227, 288, 366, 437, 589, 644, 695, 2202, 4396], "top": ["1533i", 360, 497, 762, 1093, 1145, 1460, 1723, 1991], "end": [194, 274, 301, 449, 575, 596, 671, 2195, 4416]}, "zero_point_energy_to_add_eV": {"barrier": {"H": -0.05, "D": -0.036}, "reverse_barrier": {"H": -0.04, "D": -0.028}, "reaction_energy": {"H": -0.011, "D": -0.008}}}, "rates": {"about": "Estimates as (kT/h) exp(−barrier/kT), with any zero-point term above, and with no entropy or tunnelling. They are for atoms that already lie as at that end, so the supply of a reactant isn't in them. A barrier under 0.15 eV has none, nor has a path with no top between its ends, or an end that is held or that lies over a dip. The isotope ratio is from the harmonic partition functions of the modes above. An error of 0.1 eV is a factor of 18 at 125 °C, and of 6 at 400 °C.", "forward at 125 °C": {"log10_per_second": {"HSE06": -18.7, "HISS": -22.5, "r²SCAN": -17.8, "r²SCAN+rVV10": -17.6, "RPBE": -15.4}, "spread_in_decades": 7.1, "rate_over_that_with_D_for_every_moving_H": 2.8}, "forward at 400 °C": {"log10_per_second": {"HSE06": -5.6, "HISS": -7.8, "r²SCAN": -5.0, "r²SCAN+rVV10": -4.9, "RPBE": -3.6}, "spread_in_decades": 4.2, "rate_over_that_with_D_for_every_moving_H": 2.4}, "reverse at 125 °C": {"log10_per_second": {"HSE06": -21.3, "HISS": -24.5, "r²SCAN": -20.4, "r²SCAN+rVV10": -20.1, "RPBE": -18.7}, "spread_in_decades": 5.8, "rate_over_that_with_D_for_every_moving_H": 2.7}, "reverse at 400 °C": {"log10_per_second": {"HSE06": -7.1, "HISS": -9.0, "r²SCAN": -6.5, "r²SCAN+rVV10": -6.4, "RPBE": -5.6}, "spread_in_decades": 3.4, "rate_over_that_with_D_for_every_moving_H": 2.3}}, "electrons_in_HSE06": {"gap of Ge, eV": 0.67, "start": {"iao_charges": {"H194": -0.04, "H195": -0.01, "H196": 0.0, "Ge91": 0.62}}, "top": {"iao_charges": {"H194": -0.18, "H195": -0.02, "H196": 0.2, "Ge91": 0.66}}, "end": {"iao_charges": {"H194": 0.01, "H195": -0.04, "H196": -0.02, "Ge91": 0.62}}}, "ends_in_HSE06": {"start": [{"atom": "H194", "bonds_angstrom": {"Ge91": 1.511}}, {"atom": "H195", "bonds_angstrom": {"H196": 0.742}}, {"atom": "H196", "bonds_angstrom": {"H195": 0.742}}, {"atom": "Ge91", "bonds_angstrom": {"H194": 1.511, "O165": 1.761, "Ge81": 2.439, "Ge88": 2.448}, "bond_angles_degrees": [103.0, 105.1, 106.7, 110.2, 114.3, 116.4]}], "end": [{"atom": "H194", "bonds_angstrom": {"H196": 0.742}}, {"atom": "H195", "bonds_angstrom": {"Ge91": 1.511}}, {"atom": "H196", "bonds_angstrom": {"H194": 0.742}}, {"atom": "Ge91", "bonds_angstrom": {"H195": 1.511, "O165": 1.762, "Ge81": 2.434, "Ge88": 2.455}, "bond_angles_degrees": [103.5, 103.7, 107.5, 109.8, 110.9, 120.2]}]}, "near_atoms_in_HSE06_angstrom": {"start": {"H196": [3.03, -0.17, -0.07], "H195": [3.65, -0.58, -0.07], "H194": [1.02, -0.02, -0.32], "Ge91": [0.53, -0.47, -1.68], "O156": [-0.12, 1.86, 0.85], "O187": [-1.04, -1.83, 1.61], "O165": [-0.71, -1.66, -1.27], "Ge126": [1.5, 2.37, 1.32], "O145": [2.57, 1.88, 0.02], "O148": [1.79, -2.0, 1.99], "Ge88": [-0.62, 1.22, -3.03], "Ge94": [-1.85, -2.88, -1.78], "Ge81": [2.2, -1.63, -3.02], "O147": [1.84, 1.85, 2.94], "O181": [-4.39, 0.63, -0.38], "Ge115": [3.22, -2.86, 1.53], "Ge92": [3.5, 2.72, -1.29], "O158": [3.12, -3.31, -0.15], "Ge121": [-4.43, 1.43, 1.17], "Ge90": [3.92, -2.77, -1.63], "O144": [4.54, -1.75, 1.74], "Ge95": [-5.13, -0.33, -1.69], "O170": [5.24, -1.69, -1.1], "O167": [-5.15, 0.35, 2.35], "Ge119": [-5.19, -1.38, 2.19], "Ge84": [4.81, 1.25, -2.9], "O190": [2.3, 0.5, 5.31], "O183": [-5.29, 2.94, 1.04], "O186": [-5.07, 2.61, 4.05], "O172": [4.14, 4.43, 3.35], "Ge109": [3.78, 1.16, 6.01], "O175": [3.85, 2.85, 5.58], "O136": [5.26, 0.36, 5.44], "Ge124": [5.04, 3.71, 4.64]}, "top, those over 0.1 Å from the start": {"H196": [0.0, 0.0, 0.0], "H195": [0.97, -0.13, -0.12], "H194": [-1.12, -0.06, -0.58], "Ge91": [0.21, -0.46, -1.63], "O165": [-0.28, -2.16, -1.52], "Ge126": [1.6, 2.28, 1.29], "O145": [2.66, 1.67, 0.03], "Ge88": [-0.64, 1.3, -3.09], "Ge94": [-1.82, -3.0, -1.77], "Ge81": [2.17, -1.54, -2.92], "Ge92": [3.55, 2.63, -1.26], "O144": [4.52, -1.6, 1.74], "O170": [5.15, -1.53, -1.03]}, "end, those over 0.1 Å from the start": {"H196": [3.73, 1.53, 2.92], "H195": [1.15, -0.15, -0.32], "H194": [4.4, 1.22, 2.84], "O156": [-0.12, 1.78, 0.66], "Ge126": [1.49, 2.25, 1.19], "O145": [2.66, 1.66, 0.02], "O147": [1.6, 1.92, 2.9], "O144": [4.49, -1.62, 1.72], "O170": [5.07, -1.52, -1.06], "O167": [-5.03, 0.33, 2.36]}}, "run_times": ["r²SCAN relaxation in our DFT code (193 atoms): 119 s on 16 vCPUs (AMD EPYC).", "r²SCAN single point with a search for lower states in our DFT code, 4 runs (193 to 195 atoms): 159 to 396 s each on 16 vCPUs (AMD EPYC, Intel Xeon).", "sketches of the reaction's routes from a model of springs: 6 s on 2 vCPUs (Intel Xeon).", "searches for saddles and their ends with a learned potential, and not DFT (195 atoms): 122 s on one shared H100.", "search of the reaction's routes with the learned potential PET-MAD (195 atoms): 834 s on 16 vCPUs (AMD EPYC).", "r²SCAN single point in our DFT code (195 atoms): 56 s on 16 vCPUs (AMD EPYC).", "r²SCAN relaxation of a reaction's end in our DFT code, 2 runs (195 atoms): 299 to 383 s each on 16 vCPUs (AMD EPYC, AMD EPYC 9755).", "r²SCAN elastic band in our DFT code (195 atoms): 1,389 s on 32 vCPUs (AMD EPYC).", "HSE06 relaxation in our DFT code (193 atoms): 317 s on 32 vCPUs (AMD EPYC).", "HSE06 single point with a search for lower states in our DFT code (193 atoms): 48 s on one H200.", "HSE06 relaxation of a reaction's end in our DFT code (195 atoms): 597 s on 32 vCPUs (AMD EPYC 9755).", "HSE06 relaxation of a reaction's end in our DFT code (195 atoms): 15 s on one H100.", "HSE06 elastic band in our DFT code (195 atoms): 181 s on one H100.", "HSE06 single point with a search for lower states in our DFT code, 2 runs (195 atoms): 43 s each on one H100.", "HSE06 single point with a search for lower states in our DFT code (195 atoms): 2,231 s on 32 vCPUs (AMD EPYC 9755).", "HISS single point with a search for lower states in our DFT code, 2 runs (195 atoms): 1,494 to 2,120 s each on 32 vCPUs (AMD EPYC 9755, Intel Xeon).", "HISS single point with a search for lower states in our DFT code (193 atoms): 60 s on one H200.", "HISS single point with a search for lower states in our DFT code (195 atoms): 57 s on one H100.", "RPBE single point with a search for lower states in our DFT code, 4 runs (193 to 195 atoms): 150 to 354 s each on 16 vCPUs (AMD EPYC, AMD EPYC 9755, Intel Xeon).", "r²SCAN+rVV10 single point with a search for lower states in our DFT code, 4 runs (193 to 195 atoms): 215 to 349 s each on 16 vCPUs (AMD EPYC, AMD EPYC 9755, Intel Xeon).", "r²SCAN displacements of hydrogen in our DFT code, 3 runs (195 atoms): 900 to 1,534 s each on 16 vCPUs (AMD EPYC, Intel Xeon)."]}